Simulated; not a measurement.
{"formula": "Fe2ZrGa", "space_group": "Pmma", "property": "magnetic moments under pressure", "method": {"name": "r²SCAN, from cells of slightly less and more volume with the shape and atoms relaxed, at 0 K", "program": "dft", "known_error": "In our tests of r²SCAN on three strongly magnetic metals, the net moment's fall with pressure was within 12% of the measured one in two of them, but three times too small in YFe₂, and in 29 crystals whose d ln m/d ln V was 1 or more, another meta-GGA found no magnetic order in half, and typically differed by a factor of two in the rest."}, "notes": ["The remaining notes are on the crystal's structure and ground state.", "r²SCAN puts the magnetic metals Cr, Fe and Co too low in energy beside many of their compounds, so one that has been made can seem unstable, most of all where that element is among its competing phases.", "r²SCAN can give a metal moments that are too large, or that the real one lacks, and can choose the wrong order."], "values": {"log_moment_slope_with_log_volume": 1.08, "hydrostatic_bulk_modulus_GPa": 125}, "structure": {"cell": {"a": 4.793, "b": 3.951, "c": 6.434}, "sites": [["Fe", "2a", 0, 0, 0], ["Fe", "2f", 0.25, 0.5, 0.1145], ["Zr", "2f", 0.25, 0.5, 0.689], ["Ga", "2e", 0.25, 0, 0.3554]], "relaxed_in": "r²SCAN", "starting_structure": "a calculated one from the Alexandria database"}, "ground_state": {"method": "r²SCAN", "program": "dft", "energy_above_hull_meV_per_atom": 107, "magnetic_order": "antiferromagnetic"}, "notes_on_the_results": {"notes": ["With 2% less and more volume (steps of 0.02 in ln V), and the shape and atoms relaxed, in the same magnetic order, the pressure changes by +2.63 and −2.37 GPa, which is a bulk modulus of 125 GPa. Each 1% of volume changes a by 0.40%, b by 0.21% and c by 0.39%.", "The integral of the spin density's size, which is 1.43 μB per atom, changes by −2.16% when squeezed and by +2.15% when stretched, so d ln m/d ln V is 1.08."]}, "run_times": {"this_property": ["r²SCAN relaxation in a fixed cell, 6 runs (16 atoms, 360 k-points, spin-polarised): from 21 s (2 steps) to 59 s (4 steps) on 16 vCPUs, summing to 3.6 min."]}}